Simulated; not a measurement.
{"material": "amorphous B₅₇Mg₃₁Si₁₂ oxide", "nominal_atomic_percent": {"B": 23.7, "Mg": 12.89, "O": 58.42, "Si": 4.99}, "how_its_cells_were_made": "The learned potential PET-MAD-S 1.6 cooled 6 melts of about 101 atoms (starting temperature 2700 to 3700 K) at 74 to 100 K/ps, with its pressure corrected to DFT's, to 45% of their starting temperature, and then to 300 K in a few ps. VASP, in r²SCAN+rVV10 without spin, then relaxed each glass's atoms and volume at 0 K. Springs kept the hot anions from pairing. So fast a quench leaves more disorder than a real glass has, and the composition may really crystallise or unmix.", "cell": "Number 4 of 6. One cell's values scatter about the glass's.", "atoms_in_the_cell": {"B": 24, "Mg": 13, "O": 59, "Si": 5}, "structure": {"method": "A learned potential's quench, last relaxed in r²SCAN+rVV10 by our DFT code.", "cubic_cell_side_angstrom": 10.504, "positions_angstrom": {"B": [[5.33, 1.76, 9.91], [6.76, 0.71, 2.47], [6.76, 3.75, 5.37], [2.07, 1.57, 6.94], [0.38, 8.33, 5.64], [4.87, 10.21, 8.7], [2.74, 8.69, 5.34], [0.66, 2.23, 1.89], [1.43, 7.47, 9.88], [1.99, 7.5, 7.43], [8.02, 3.68, 3.2], [5.72, 7.86, 9.02], [6.76, 6.35, 4.82], [5.0, 1.81, 3.62], [0.71, 3.77, 5.26], [10.15, 5.16, 3.56], [7.46, 4.73, 1.24], [9.38, 4.58, 9.3], [6.42, 0.05, 4.7], [0.17, 0.76, 10.48], [8.95, 9.66, 9.36], [0.94, 3.9, 0.04], [3.11, 5.71, 6.24], [5.66, 7.67, 0.87]], "Mg": [[8.33, 1.98, 0.24], [2.41, 4.07, 7.77], [5.76, 5.48, 7.28], [9.63, 7.34, 8.23], [4.41, 1.58, 6.32], [2.88, 4.26, 3.94], [5.12, 8.63, 6.27], [7.33, 2.89, 8.14], [4.1, 7.08, 3.66], [8.43, 10.19, 6.51], [10.02, 6.44, 0.87], [2.75, 1.8, 9.67], [1.17, 0.47, 4.45]], "O": [[7.53, 0.34, 1.37], [6.92, 5.16, 5.58], [8.85, 9.18, 8.11], [1.91, 3.62, 5.81], [10.2, 1.57, 1.05], [3.91, 5.34, 10.28], [7.76, 6.79, 3.99], [6.75, 9.71, 5.68], [1.76, 3.53, 9.57], [0.09, 7.62, 9.91], [8.24, 5.77, 1.15], [1.1, 3.45, 1.36], [10.44, 4.83, 10.3], [2.06, 6.08, 7.14], [0.75, 4.64, 4.14], [5.66, 1.49, 2.41], [4.57, 2.85, 10.34], [9.53, 0.35, 9.74], [2.96, 8.27, 6.64], [5.3, 9.12, 9.38], [1.95, 6.91, 0.57], [6.64, 1.75, 9.67], [3.08, 2.15, 7.72], [3.23, 5.52, 2.45], [2.21, 7.75, 8.82], [3.09, 6.03, 4.95], [5.81, 7.4, 7.76], [4.45, 7.4, 1.46], [0.56, 7.91, 6.91], [3.77, 8.87, 4.53], [6.02, 7.13, 10.16], [8.96, 8.64, 2.41], [6.07, 4.41, 8.85], [4.16, 2.78, 3.88], [7.25, 0.13, 3.61], [0.78, 1.71, 7.44], [6.26, 3.04, 6.37], [5.64, 7.03, 4.95], [5.31, 0.89, 4.69], [4.83, 10.38, 7.39], [8.35, 8.9, 10.36], [6.47, 8.46, 1.64], [6.11, 4.68, 1.01], [2.46, 0.89, 5.84], [7.9, 3.43, 1.84], [1.43, 0.54, 10.25], [9.64, 8.18, 5.03], [4.47, 0.72, 9.62], [8.53, 1.59, 7.22], [9.12, 5.52, 8.4], [1.04, 1.75, 3.04], [7.11, 3.24, 4.12], [9.02, 4.47, 3.6], [10.19, 6.47, 3.04], [10.0, 0.47, 5.5], [4.01, 4.9, 6.85], [8.77, 3.39, 9.44], [1.4, 8.87, 4.88], [10.04, 3.19, 5.66]], "Si": [[5.23, 4.38, 10.19], [9.95, 1.76, 6.49], [7.86, 9.21, 1.34], [9.09, 7.57, 3.63], [3.35, 6.2, 1.03]]}}, "density": {"method": "The volume that VASP's r²SCAN+rVV10 gave after the learned potential's quench.", "known_error": "It was 4% from the measured density (root mean square) in 45 oxide glasses and dense films.", "g_per_cm3": 2.38}, "thermal_conductivity": {"method": "Calculated by the harmonic theory of Allen and Feldman, in r²SCAN+rVV10 without spin, by our plane-wave PAW DFT code. That relaxed the cell's atoms again at its volume, to 0.003 eV/Å, and found its force constants by perturbation theory, at 500 eV and Γ. They were interpolated to 4×4×4 wavevectors, with the long-ranged forces of the Born charges. A mode's diffusivity sums its couplings to the others by the heat flux, and we gave that sum's delta function a Gaussian's standard deviation of 1.6 meV, which is four spacings of the lower half of the modes. The modes have Bose–Einstein statistics, and the structure is frozen at every temperature. Anharmonicity, the long free paths of sound waves, any electrons' heat and a film's interfaces are left out.", "known_error": "It usually reads low, and it failed its check on films. For about 55 bulk oxide glasses at room temperature, it gave a median 0.8 of the measured value, and 0.65 to 1.1 for eight in ten. About a quarter of those were measured as diffusivities, which we multiplied by our own heat capacities. For 19 oxide and nitride films the median was 0.8 too, but that range was 0.5 to 1.6, and it predicted the changes between one laboratory's films no better than assuming none. In–Zn and In–Ga–Zn oxides read 0.45 to 0.75, and no oxide of Hf or Zr could be checked. Other temperatures are nearly unchecked, and the cold values can be much lower still, as Si₃N₄'s was at 100 K.", "at_300_k_w_per_m_k": 0.762, "along_x_y_and_z_at_300_k_w_per_m_k": [0.73, 0.718, 0.839], "by_temperature_w_per_m_k": {"100 K": 0.401, "150 K": 0.547, "200 K": 0.644, "250 K": 0.712, "300 K": 0.762, "400 K": 0.831, "500 K": 0.877, "600 K": 0.908}}, "dielectric_response": {"method": "Perturbation theory in r²SCAN+rVV10 by our DFT code, on a shifted 2×2×2 mesh, with the ions' part from the harmonic modes at Γ. One soft mode can dominate that part in a cell.", "known_error": "These weren't themselves checked against measurements. In 356 oxide cells both constants were a median 2% above those of a method in VASP, whose static constant erred by about 25% against measured oxides. That one was 1.6 to 1.8 times too high for five of nine films with much La or Zr, and only 0.4 to 0.6 of the four highest measured constants, those of Nb₂O₅, SrTa₂O₆, LaLuO₃ and a bismuth borate.", "electronic_dielectric_constant": 2.41, "static_dielectric_constant": 5.45, "mean_born_charges_e": {"B": 2.13, "Mg": 2.05, "O": -1.59, "Si": 3.21}}, "run_times": ["r²SCAN+rVV10 relaxation, perturbation theory with a field and Allen–Feldman sums in our DFT code (101 atoms): 390 s on 16 vCPUs (AMD EPYC)."]}